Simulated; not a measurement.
{"material": "amorphous SiO₂/largely crystalline HfO₂ with an oxide layer of 75% Pm and 25% W", "family": "dipole layers between amorphous silica and largely crystalline hafnia", "design": {"dopant": "W", "codopant": "Pm", "share": 75}, "added_cations_1e14_per_cm2": {"Pm": 5.44, "W": 1.81}, "method": "Learned potentials made this structure. NEP89 quenched the two films, and PET-MAD relaxed them, and then, with every mass set to 25 u, melted the middle of the stack at 5000 K, held it at 3200 K for 4.5 ps, cooled it to 1400 K in 9 ps and then to 100 K, and relaxed it. r²SCAN in our DFT code at 500 eV (PAW, Γ point, dipole correction) then relaxed it for up to 12 steps, towards 0.12 eV/Å. Atoms tagged 0 stayed where the potentials put them, and those tagged 2 moved as one body. The undoped stacks' and crystalline oxides' values were calculated beforehand in our DFT code, with the same PAW files. A threshold shift is the vacuum step of a blank, which is the same stack with a layer of HfO₂, less this stack's. The learned potential is poor for open 4f shells, so it melted La in place of Pm, and only the DFT relaxation tells the two apart. There Pm is trivalent, with its 4f electrons held in the core, so their levels are left out of the gap.", "check_against_measurements": "This method missed its check: for six elements, differences between mean shifts were 0.32 V off, where 0.25 was allowed and predicting no change gives 0.44. That supports a large change's direction, and not its size. The other quantities are unchecked. No measured shift was compared for Pm. No measured shift was compared for W.", "limits": "There is no silicon channel, gate metal or fixed charge, and the layer was put at the interface by hand. The potentials have no explicit long-range electrostatics. PET-MAD's energies favour large dipoles more than r²SCAN's do, so it probably exaggerates differences between layers. The slab's free faces can set its gap. The melt's height is fixed by an assumed volume for each oxide, which the added thickness mostly repeats.", "note": "This is one small glass. Its step scatters from glass to glass by 0.6 to 1.2 V, depending on the layer, so only the mean of many is a prediction. A state's shares are as our DFT code divides it among the atoms, and another division would give other shares.", "caution": "Some of these results are doubtful; see the notes after them.", "zero_of_the_shifts": "The blank only adds HfO₂ to HfO₂, which should shift nothing, yet its vacuum step lies 0.26 ± 0.05 V from that of the stack with no layer, for an unknown cause. So the zero of these shifts is unsure by about that much, and those from the blank were mostly more negative than the measured ones.", "threshold_shift_of_all_cells_V": {"mean": -0.418, "standard_error": 0.075, "cells": 128, "mean_from_the_stack_with_no_layer": -0.153}, "r2SCAN": {"vacuum_step_hafnia_less_silica_eV": -1.448, "slab_gap_eV": 3.188, "highest_filled_state_shares": {"Si": 0.0, "O": 0.94, "Hf": 0.05, "Pm": 0.0, "W": 0.0}, "lowest_empty_state_shares": {"Si": 0.01, "O": 0.41, "Hf": 0.02, "Pm": 0.01, "W": 0.55}, "threshold_shift_V": -0.336, "largest_force_left_eV_per_angstrom": 0.468, "dopants": {"Pm": {"effective_coordination_number": 5.69, "oxygen_bond_angstrom": 2.4, "share_of_its_oxygens_on_Si": 0.44, "share_of_its_oxygens_on_Hf": 0.59}, "W": {"effective_coordination_number": 4.59, "oxygen_bond_angstrom": 1.84, "share_of_its_oxygens_on_Si": 0.22, "share_of_its_oxygens_on_Hf": 0.33}}, "Si_O_Si_bridges": 39, "oxygens_on_one_Si": 18, "O_O_bonds": 0}, "structure_from_the_learned_potentials": {"cell_angstrom": [10.5, 10.5, 30.0], "elements": "Si Si Si O O Si O Si O O O O O Si O Si O Si O O O Si O O Si O O O O O Si Si Si O Si Si O Si O O O O Si O Si O O O O O Si Si O O O Si Si O O O Si O O Si O O O O O O O O O O Hf O Hf Hf Hf O O Hf O O O O O O Hf Hf O Hf Hf O O Hf Hf O O Hf Hf Hf O O O Hf O Hf O Hf Hf O O O O O Hf O O Hf O O O O O O O O O O Hf O O O O O Hf O O Hf O O O Hf Pm O O Pm O O W Pm O O W O O Pm O O Pm O Pm O O O O", "tags": "01111111100001010101110111110010001100111110011111000000000100001001011121112222112112211221212212122121211122121112112211112121121122212122222111111111111111111111111", "positions_angstrom": [[6.223, 4.49, 6.717], [6.083, 4.158, 9.827], [8.483, 2.47, 10.643], [2.64, 2.784, 11.703], [8.772, 3.464, 19.386], [3.312, 7.28, 17.424], [1.021, 4.908, 9.487], [1.169, 8.431, 10.53], [2.464, 7.446, 10.605], [4.187, 0.811, 6.066], [7.568, 8.087, 6.168], [6.368, 3.982, 8.245], [7.666, 4.291, 5.969], [3.722, 7.424, 11.677], [9.73, 7.758, 7.649], [4.18, 2.423, 11.44], [4.166, 2.169, 8.261], [7.86, 0.053, 12.211], [9.373, 4.705, 7.904], [8.602, 1.499, 11.949], [7.21, 1.018, 18.502], [0.954, 0.121, 15.54], [4.89, 8.663, 6.522], [4.4, 1.595, 16.222], [8.983, 7.76, 11.744], [6.04, 5.726, 10.081], [3.621, 5.957, 12.362], [6.956, 10.314, 10.899], [3.679, 10.112, 8.36], [10.27, 10.38, 7.377], [7.472, 0.14, 9.388], [9.988, 9.17, 8.391], [6.169, 7.696, 6.977], [6.127, 0.39, 8.542], [6.299, 7.284, 10.094], [3.996, 3.102, 16.725], [9.416, 6.224, 5.62], [9.2, 7.764, 6.114], [9.818, 3.331, 10.353], [1.974, 6.458, 16.853], [5.107, 2.385, 12.754], [1.922, 10.229, 14.304], [1.95, 8.91, 13.36], [8.571, 9.499, 9.068], [10.389, 3.931, 8.916], [5.052, 7.906, 10.919], [8.294, 1.532, 9.345], [7.256, 3.498, 10.748], [1.307, 9.34, 11.886], [8.899, 9.287, 12.36], [9.216, 4.729, 6.273], [3.746, 9.859, 6.74], [6.428, 7.874, 8.601], [5.076, 3.48, 6.112], [2.205, 9.547, 6.199], [0.645, 10.102, 6.044], [0.906, 2.618, 6.374], [0.977, 9.071, 9.011], [0.717, 1.18, 5.572], [4.706, 3.597, 10.41], [3.995, 2.358, 6.64], [5.842, 6.102, 6.679], [2.51, 2.918, 6.248], [4.596, 0.791, 9.023], [4.366, 1.006, 10.592], [0.59, 2.769, 7.994], [10.373, 3.712, 5.697], [1.368, 7.646, 14.182], [10.183, 8.895, 5.348], [7.657, 7.537, 10.893], [1.753, 4.239, 14.271], [0.82, 1.743, 15.485], [9.837, 4.848, 22.829], [3.488, 8.458, 12.934], [7.996, 9.949, 15.24], [1.149, 3.278, 19.891], [1.088, 0.713, 23.122], [6.336, 8.622, 24.219], [2.832, 3.375, 24.222], [6.336, 10.096, 22.83], [6.455, 5.25, 19.521], [9.884, 2.166, 20.524], [6.336, 2.123, 22.637], [1.038, 0.891, 20.934], [2.773, 0.733, 18.918], [4.584, 2.079, 24.594], [1.086, 2.084, 24.594], [4.557, 0.953, 20.993], [6.566, 7.281, 20.462], [9.836, 3.377, 24.222], [2.838, 10.098, 22.836], [9.735, 7.446, 20.368], [6.333, 3.374, 24.221], [2.994, 8.251, 18.708], [1.086, 7.332, 24.595], [9.839, 8.626, 24.223], [1.002, 10.209, 19.024], [2.837, 2.126, 22.636], [10.156, 5.977, 18.642], [4.586, 0.712, 23.121], [4.584, 5.96, 23.115], [4.515, 4.973, 19.186], [6.339, 7.372, 22.632], [4.559, 6.534, 20.816], [8.082, 2.079, 24.593], [7.77, 9.513, 18.846], [8.338, 6.203, 16.468], [2.894, 1.985, 20.529], [8.087, 7.329, 24.588], [1.086, 5.965, 23.119], [8.148, 5.29, 18.346], [1.082, 4.526, 24.648], [4.47, 4.078, 15.49], [4.108, 3.563, 20.558], [3.8, 8.259, 16.226], [4.585, 4.52, 24.643], [1.157, 4.537, 18.391], [0.925, 6.24, 21.06], [9.842, 2.128, 22.638], [2.837, 8.624, 24.221], [10.24, 3.682, 16.921], [7.847, 7.289, 18.791], [8.261, 6.14, 21.037], [8.196, 8.768, 20.74], [8.084, 4.521, 24.644], [7.454, 3.792, 17.138], [9.839, 10.098, 22.835], [5.907, 8.939, 19.382], [10.003, 9.856, 15.357], [6.335, 4.846, 22.829], [2.535, 7.277, 20.544], [8.223, 1.145, 21.005], [4.588, 7.327, 24.588], [2.835, 7.375, 22.635], [9.847, 7.378, 22.636], [4.867, 3.297, 18.097], [8.085, 5.96, 23.117], [1.051, 8.697, 20.408], [2.833, 4.848, 22.833], [8.086, 0.71, 23.122], [4.588, 9.769, 24.646], [8.085, 9.77, 24.647], [1.088, 9.774, 24.652], [8.533, 2.222, 17.543], [3.416, 6.097, 14.732], [8.096, 1.402, 15.783], [9.843, 8.893, 18.522], [6.239, 2.7, 14.579], [9.103, 6.557, 12.821], [9.625, 3.196, 13.925], [0.329, 3.533, 15.1], [1.588, 4.681, 11.579], [8.006, 7.93, 14.662], [1.431, 9.978, 16.954], [8.402, 6.152, 14.604], [7.063, 9.451, 16.863], [10.286, 7.594, 10.783], [4.514, 10.128, 17.588], [7.082, 5.073, 14.21], [2.578, 5.66, 19.271], [6.324, 2.384, 20.302], [2.474, 3.568, 17.17], [0.017, 7.629, 16.548], [10.027, 1.112, 18.727], [7.046, 0.155, 13.601], [4.503, 6.205, 17.555], [10.119, 5.48, 14.97]]}, "structure_after_r2SCAN": {"cell_angstrom": [10.5, 10.5, 30.0], "elements": "Si Si Si O O Si O Si O O O O O Si O Si O Si O O O Si O O Si O O O O O Si Si Si O Si Si O Si O O O O Si O Si O O O O O Si Si O O O Si Si O O O Si O O Si O O O O O O O O O O Hf O Hf Hf Hf O O Hf O O O O O O Hf Hf O Hf Hf O O Hf Hf O O Hf Hf Hf O O O Hf O Hf O Hf Hf O O O O O Hf O O Hf O O O O O O O O O O Hf O O O O O Hf O O Hf O O O Hf Pm O O Pm O O W Pm O O W O O Pm O O Pm O Pm O O O O", "tags": "01111111100001010101110111110010001100111110011111000000000100001001011121112222112112211221212212122121211122121112112211112121121122212122222111111111111111111111111", "positions_angstrom": [[6.223, 4.49, 6.717], [6.029, 4.202, 9.818], [8.444, 2.516, 10.61], [2.741, 2.646, 11.802], [8.978, 3.987, 19.379], [3.72, 8.179, 17.212], [1.056, 4.874, 9.491], [1.229, 8.508, 10.527], [2.573, 7.579, 10.616], [4.187, 0.811, 6.066], [7.568, 8.087, 6.168], [6.368, 3.982, 8.245], [7.666, 4.291, 5.969], [3.824, 7.663, 11.707], [9.73, 7.758, 7.649], [4.274, 2.357, 11.5], [4.166, 2.169, 8.261], [7.863, 0.135, 12.199], [9.373, 4.705, 7.904], [8.576, 1.596, 11.95], [7.185, 1.697, 18.466], [1.198, 0.549, 15.419], [4.89, 8.663, 6.522], [4.588, 2.246, 16.065], [9.038, 7.871, 11.686], [5.937, 5.772, 10.074], [3.76, 6.214, 12.426], [6.95, 10.359, 10.902], [3.679, 10.112, 8.36], [10.27, 10.38, 7.377], [7.471, 0.149, 9.39], [9.988, 9.17, 8.391], [6.169, 7.696, 6.977], [6.127, 0.39, 8.542], [6.341, 7.311, 10.099], [3.983, 3.722, 16.388], [9.416, 6.224, 5.62], [9.2, 7.764, 6.114], [9.754, 3.371, 10.309], [2.335, 7.46, 16.632], [5.303, 2.432, 12.71], [2.045, 10.615, 14.121], [2.016, 9.253, 13.252], [8.571, 9.499, 9.068], [10.389, 3.931, 8.916], [5.178, 8.05, 10.943], [8.27, 1.548, 9.331], [7.186, 3.52, 10.721], [1.366, 9.557, 11.765], [8.952, 9.409, 12.22], [9.216, 4.729, 6.273], [3.746, 9.859, 6.74], [6.428, 7.874, 8.601], [5.076, 3.48, 6.112], [2.205, 9.547, 6.199], [0.645, 10.102, 6.044], [0.906, 2.618, 6.374], [0.977, 9.071, 9.011], [0.717, 1.18, 5.572], [4.617, 3.66, 10.446], [3.995, 2.358, 6.64], [5.842, 6.102, 6.679], [2.51, 2.918, 6.248], [4.596, 0.791, 9.023], [4.453, 0.998, 10.595], [0.59, 2.769, 7.994], [10.373, 3.712, 5.697], [1.386, 8.073, 14.142], [10.183, 8.895, 5.348], [7.751, 7.48, 10.821], [1.756, 4.584, 13.773], [1.242, 2.168, 15.401], [10.127, 5.4, 22.62], [3.547, 8.756, 12.879], [8.185, 10.366, 15.278], [1.384, 3.779, 19.576], [1.378, 1.265, 22.913], [6.627, 9.173, 24.01], [3.123, 3.927, 24.013], [6.627, 10.647, 22.621], [6.649, 5.782, 19.47], [10.146, 2.654, 20.325], [6.627, 2.675, 22.428], [1.355, 1.476, 20.727], [3.011, 1.356, 18.7], [4.875, 2.63, 24.386], [1.377, 2.635, 24.386], [4.873, 1.57, 20.721], [6.834, 7.901, 20.294], [10.127, 3.929, 24.013], [3.128, 10.65, 22.627], [10.024, 8.005, 20.225], [6.624, 3.926, 24.012], [3.358, 8.933, 18.656], [1.377, 7.883, 24.386], [10.13, 9.178, 24.014], [1.301, 10.739, 18.887], [3.127, 2.677, 22.427], [10.456, 6.504, 18.452], [4.877, 1.263, 22.912], [4.875, 6.512, 22.906], [4.722, 5.647, 18.961], [6.63, 7.924, 22.424], [4.795, 7.14, 20.604], [8.373, 2.63, 24.384], [8.15, 10.331, 19.004], [8.546, 6.535, 16.538], [3.242, 2.631, 20.283], [8.378, 7.88, 24.379], [1.376, 6.517, 22.91], [8.376, 5.83, 18.422], [1.373, 5.077, 24.439], [4.653, 4.668, 15.247], [4.502, 4.198, 20.424], [4.388, 9.345, 16.327], [4.875, 5.072, 24.434], [1.36, 5.098, 18.166], [1.202, 6.79, 20.864], [10.133, 2.68, 22.429], [3.128, 9.176, 24.012], [10.369, 3.986, 16.844], [8.14, 7.858, 18.725], [8.574, 6.62, 20.822], [8.5, 9.282, 20.737], [8.375, 5.073, 24.435], [7.452, 4.297, 17.321], [10.129, 10.65, 22.626], [6.265, 9.636, 19.417], [10.162, 10.488, 15.314], [6.626, 5.397, 22.62], [2.811, 7.852, 20.34], [8.48, 1.548, 20.757], [4.878, 7.878, 24.379], [3.126, 7.927, 22.426], [10.138, 7.929, 22.427], [4.347, 3.956, 17.952], [8.376, 6.512, 22.908], [1.352, 9.285, 20.308], [3.124, 5.4, 22.624], [8.377, 1.262, 22.913], [4.879, 10.32, 24.437], [8.376, 10.322, 24.438], [1.379, 10.326, 24.443], [8.584, 2.765, 17.39], [3.053, 6.323, 14.68], [8.014, 1.92, 15.68], [10.116, 9.411, 18.507], [6.291, 3.129, 14.507], [9.1, 6.809, 12.891], [9.747, 3.444, 14.064], [0.59, 3.871, 15.014], [2.298, 4.683, 11.269], [8.667, 8.337, 14.9], [1.593, 10.368, 16.836], [8.744, 6.457, 14.717], [7.51, 10.053, 17.044], [10.382, 7.642, 10.818], [4.982, 10.916, 17.779], [7.468, 5.29, 14.388], [2.765, 6.207, 19.034], [6.622, 3.153, 20.219], [2.408, 4.413, 16.401], [0.176, 8.274, 16.501], [10.093, 1.513, 18.589], [7.125, 0.182, 13.624], [4.75, 6.93, 17.386], [10.475, 5.872, 15.063]]}, "notes_on_the_results": {"known_limit": "Where our DFT code holds a lanthanide's 4f shell in the core, it uses pslibrary's PAW files with an added f projector. That projector was set by agreement with VASP, so a repeat in VASP isn't wholly independent. "}, "run_times": ["melt and quench of 2 cells with the learned potential PET-MAD, 64 runs (167 atoms): 3,200 to 5,192 s each on 4 vCPUs (AMD EPYC, Intel Xeon).", "r²SCAN relaxation in our DFT code, 128 runs (167 atoms): 168 to 844 s each on 16 vCPUs (AMD EPYC, Intel Xeon).", "HSE06 single point in our DFT code, 4 runs (167 atoms): 476 to 1,114 s each on 16 vCPUs (AMD EPYC, Intel Xeon)."]}